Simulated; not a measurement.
{"material": "amorphous B₀.₅Hf₀.₅O₁.₀₇N₀.₄₆ on GaN", "family": "amorphous insulators on GaN and silicon carbide", "design": {"channel": "GaN", "host": "Hf", "guest": "B", "share": 0.5, "nitrogen": 0.3}, "what": "one cell of amorphous B₀.₅Hf₀.₅O₁.₀₇N₀.₄₆", "formula": "Hf23B23N21O49", "method": "Quenched from the melt with the learned potential PET-MAD, which also gave the vibrations, and relaxed with its cell in r²SCAN (our DFT code). The gap with vibrations is from one snapshot, so its difference from the gap at rest is noisy. A gap is at Γ. It passes over one filled level for every 20 anions, and up to as many empty ones that are spread over fewer than ten atoms. The optical permittivity is from r²SCAN in VASP.", "check_against_measurements": {"summary": "Barriers for holes were compared with 18 photoemission values from three groups, mostly of simple oxides on GaN. A change of insulator within one group's values was 0.63 eV off, against 1.03 eV for predicting no change, but among the metal oxides alone it was hardly better than predicting no change. Barriers for electrons failed the same check (1.6 eV off, no better than no change), and oxynitrides, the interface's own dipole and the other properties are unchecked.", "properties": {"barrier for holes": {"bar": "missed, with an error in a change of 0.63 eV, where 0.5 was allowed and predicting no change gives 1.03", "least_change_taken_as_resolved": "0.65 eV"}}, "failed": {"barrier for electrons": "an error in a change of 1.63 eV, against a bar of 0.50 and 1.60 for predicting no change"}}, "known_limit": "Against 12 measured cases on GaN and SiC, ten of this method's conduction edges were within about 0.8 eV, as often high as low. MgO's was about 3 eV too low, and that of an oxide of Al and Ti 1.5 eV too high. So a change in the barrier for electrons between insulators was no better than predicting none.", "caveats": ["By our own rule, a cell is partly crystallised if its cations' strongest Bragg peak is over half a perfect crystal's. Glassy ones have 0.15 to 0.4 of it, and some lie between.", "The hybrid's gaps of these glasses can miss those of real films by about 2 eV either way. Silica's is 9.9 eV against a measured 8.9 (Afanas'ev and Stesmans, 2000), and MgO's barriers on GaN are 2.3 eV for holes and 0.1 for electrons, against a measured 1.2 and 2.8 (Supardan and colleagues, 2019)."], "quench_ps": 13.8, "partly_crystallised": false, "density_g_cm3": 6.327, "optical_permittivity_zz": 3.882, "gap_ev": {"r2scan": 3.741, "hse06": 4.636, "dielectric_dependent_pbe0": 5.457, "dielectric_dependent_pbe0_with_vibrations": 5.422}, "cations": {"B": {"anions_around": 2.913, "median_bond_angstrom": 1.404}, "Hf": {"anions_around": 6.261, "median_bond_angstrom": 2.141}}, "largest_force_left_ev_angstrom": 0.033, "structure_from_learned_potential": {"lattice_angstrom": [[11.273, 0.0, 0.0], [0.0, 11.273, 0.0], [0.0, 0.0, 11.273]], "sites_fractional": [["B", 0.6222, 0.7937, 0.8761], ["O", 0.1138, 0.6781, 0.423], ["O", 0.4447, 0.3801, 0.9288], ["O", 0.0336, 0.4514, 0.6765], ["N", 0.4058, 0.5422, 0.7459], ["O", 0.0116, 0.2597, 0.5019], ["B", 0.1585, 0.5013, 0.2117], ["B", 0.0747, 0.5667, 0.6599], ["N", 0.2954, 0.266, 0.0741], ["Hf", 0.5669, 0.8146, 0.1669], ["N", 0.2422, 0.3725, 0.7627], ["O", 0.2721, 0.493, 0.2464], ["Hf", 0.5038, 0.5545, 0.9022], ["Hf", 0.0539, 0.9916, 0.1997], ["Hf", 0.0241, 0.99, 0.8702], ["O", 0.464, 0.3612, 0.3181], ["O", 0.5468, 0.6621, 0.0679], ["Hf", 0.9556, 0.664, 0.0913], ["O", 0.8365, 0.0503, 0.4959], ["O", 0.0493, 0.3571, 0.9894], ["B", 0.4621, 0.0446, 0.0666], ["B", 0.2798, 0.1613, 0.1448], ["N", 0.6421, 0.2465, 0.7558], ["O", 0.3329, 0.042, 0.3665], ["B", 0.9254, 0.4118, 0.736], ["B", 0.4288, 0.877, 0.9311], ["O", 0.5996, 0.714, 0.3284], ["N", 0.506, 0.547, 0.4274], ["O", 0.5866, 0.3592, 0.1285], ["N", 0.1479, 0.1298, 0.8576], ["O", 0.5384, 0.1226, 0.0073], ["N", 0.3795, 0.0776, 0.161], ["O", 0.3448, 0.7465, 0.4415], ["O", 0.4805, 0.9957, 0.5525], ["Hf", 0.1257, 0.7926, 0.5884], ["Hf", 0.3915, 0.6098, 0.5671], ["O", 0.1122, 0.614, 0.1903], ["N", 0.187, 0.586, 0.5963], ["O", 0.8382, 0.2774, 0.2776], ["B", 0.8327, 0.8793, 0.2244], ["B", 0.7896, 0.9673, 0.4231], ["O", 0.2798, 0.0095, 0.7288], ["Hf", 0.4016, 0.3972, 0.1296], ["N", 0.852, 0.0268, 0.9244], ["N", 0.508, 0.743, 0.6197], ["N", 0.3716, 0.5533, 0.0364], ["Hf", 0.8305, 0.6705, 0.7674], ["B", 0.3242, 0.4567, 0.7609], ["O", 0.0341, 0.0891, 0.3578], ["O", 0.7047, 0.0334, 0.6986], ["B", 0.4249, 0.6435, 0.1004], ["B", 0.4463, 0.4372, 0.4131], ["Hf", 0.3114, 0.076, 0.535], ["Hf", 0.5937, 0.1475, 0.6086], ["O", 0.6659, 0.6816, 0.8488], ["B", 0.2672, 0.8905, 0.7902], ["N", 0.1339, 0.8453, 0.7879], ["O", 0.6332, 0.2367, 0.4605], ["Hf", 0.0243, 0.0719, 0.5397], ["B", 0.1347, 0.568, 0.4751], ["B", 0.8132, 0.1731, 0.2217], ["O", 0.483, 0.9233, 0.289], ["B", 0.0063, 0.4095, 0.0873], ["O", 0.1767, 0.9514, 0.5264], ["O", 0.0062, 0.6631, 0.6769], ["O", 0.9297, 0.8338, 0.1682], ["O", 0.6908, 0.9098, 0.4641], ["N", 0.905, 0.482, 0.0975], ["O", 0.2277, 0.2438, 0.4291], ["N", 0.6894, 0.8862, 0.9315], ["N", 0.4202, 0.211, 0.6173], ["O", 0.1106, 0.459, 0.435], ["N", 0.3694, 0.416, 0.5197], ["N", 0.481, 0.9191, 0.0432], ["O", 0.1697, 0.8694, 0.2544], ["O", 0.9405, 0.0595, 0.7045], ["Hf", 0.0844, 0.2586, 0.3361], ["N", 0.0245, 0.6875, 0.9298], ["Hf", 0.1623, 0.3366, 0.5823], ["Hf", 0.5955, 0.2869, 0.9237], ["Hf", 0.6479, 0.3076, 0.3026], ["O", 0.3887, 0.7203, 0.1865], ["O", 0.6677, 0.5102, 0.2847], ["Hf", 0.8186, 0.9086, 0.638], ["Hf", 0.728, 0.5079, 0.1011], ["O", 0.0856, 0.4004, 0.1927], ["O", 0.7762, 0.673, 0.0949], ["O", 0.7731, 0.7382, 0.6241], ["O", 0.7529, 0.2156, 0.9716], ["O", 0.8474, 0.495, 0.7646], ["O", 0.9191, 0.2956, 0.7553], ["O", 0.9771, 0.8771, 0.5571], ["O", 0.0756, 0.9665, 0.032], ["O", 0.8582, 0.9214, 0.3338], ["B", 0.0843, 0.7591, 0.8603], ["B", 0.396, 0.0128, 0.2716], ["O", 0.6893, 0.1496, 0.2132], ["N", 0.4958, 0.8064, 0.8447], ["Hf", 0.2399, 0.7231, 0.2927], ["N", 0.168, 0.1599, 0.6356], ["B", 0.1998, 0.104, 0.7452], ["O", 0.327, 0.8075, 0.7093], ["B", 0.805, 0.9104, 0.8869], ["B", 0.4493, 0.7863, 0.7238], ["Hf", 0.5213, 0.8428, 0.4696], ["B", 0.4048, 0.3168, 0.5744], ["N", 0.879, 0.8478, 0.8055], ["O", 0.8827, 0.0932, 0.1631], ["O", 0.3132, 0.8996, 0.9071], ["O", 0.1683, 0.1416, 0.1949], ["B", 0.5942, 0.5917, 0.3467], ["Hf", 0.8056, 0.1667, 0.7959], ["O", 0.6576, 0.4648, 0.9397], ["Hf", 0.1946, 0.2876, 0.9216], ["Hf", 0.7173, 0.0477, 0.0444], ["O", 0.7236, 0.9033, 0.1754]]}, "structure_after_r2scan": {"lattice_angstrom": [[11.105, -0.192, -0.157], [-0.192, 11.22, -0.164], [-0.157, -0.164, 11.451]], "sites_fractional": [["B", 0.622, 0.7938, 0.8747], ["O", 0.108, 0.6726, 0.4151], ["O", 0.4289, 0.3667, 0.8957], ["O", 0.0214, 0.4543, 0.6638], ["N", 0.3996, 0.5582, 0.7487], ["O", 0.0028, 0.2523, 0.5024], ["B", 0.1578, 0.4981, 0.2146], ["B", 0.0687, 0.5693, 0.6537], ["N", 0.3076, 0.2681, 0.0864], ["Hf", 0.5577, 0.813, 0.171], ["N", 0.2301, 0.3845, 0.7551], ["O", 0.2709, 0.4997, 0.2619], ["Hf", 0.5001, 0.5471, 0.904], ["Hf", 0.0581, 0.9899, 0.1969], ["Hf", 0.0307, 0.0029, 0.8699], ["O", 0.4722, 0.3572, 0.335], ["O", 0.5311, 0.6736, 0.0528], ["Hf", 0.9581, 0.661, 0.0858], ["O", 0.8353, 0.0411, 0.491], ["O", 0.075, 0.365, 0.9868], ["B", 0.4577, 0.045, 0.0688], ["B", 0.2817, 0.1626, 0.1494], ["N", 0.6419, 0.2435, 0.7575], ["O", 0.3293, 0.0476, 0.3624], ["B", 0.9239, 0.4149, 0.7368], ["B", 0.4339, 0.8832, 0.9303], ["O", 0.5996, 0.7092, 0.318], ["N", 0.5181, 0.5518, 0.4352], ["O", 0.5851, 0.3581, 0.139], ["N", 0.1635, 0.1441, 0.8561], ["O", 0.5279, 0.1243, 0.0061], ["N", 0.3759, 0.0732, 0.1616], ["O", 0.3466, 0.7398, 0.439], ["O", 0.4791, 0.9986, 0.544], ["Hf", 0.1271, 0.793, 0.5938], ["Hf", 0.3907, 0.6124, 0.57], ["O", 0.1133, 0.6083, 0.1828], ["N", 0.1804, 0.5906, 0.5895], ["O", 0.8538, 0.274, 0.283], ["B", 0.8305, 0.8727, 0.2192], ["B", 0.7892, 0.9502, 0.4224], ["O", 0.2818, 0.0156, 0.7272], ["Hf", 0.4033, 0.3983, 0.1625], ["N", 0.8566, 0.0369, 0.9247], ["N", 0.5063, 0.7533, 0.6227], ["N", 0.3747, 0.5292, 0.0433], ["Hf", 0.8308, 0.672, 0.7759], ["B", 0.3159, 0.4692, 0.7563], ["O", 0.0343, 0.082, 0.3568], ["O", 0.7063, 0.0351, 0.6913], ["B", 0.4155, 0.6378, 0.0938], ["B", 0.4582, 0.4396, 0.4267], ["Hf", 0.3088, 0.0816, 0.5284], ["Hf", 0.5969, 0.1491, 0.6051], ["O", 0.6614, 0.679, 0.852], ["B", 0.2679, 0.9006, 0.7897], ["N", 0.1332, 0.8531, 0.7902], ["O", 0.6461, 0.2404, 0.4653], ["Hf", 0.022, 0.0667, 0.5384], ["B", 0.127, 0.5654, 0.4692], ["B", 0.8169, 0.17, 0.2247], ["O", 0.4744, 0.9211, 0.2894], ["B", 0.0173, 0.4056, 0.08], ["O", 0.178, 0.9471, 0.5234], ["O", 0.0053, 0.666, 0.6794], ["O", 0.9285, 0.8327, 0.1612], ["O", 0.6923, 0.8907, 0.4673], ["N", 0.912, 0.4731, 0.0867], ["O", 0.2227, 0.2459, 0.4339], ["N", 0.6939, 0.89, 0.9256], ["N", 0.4244, 0.2138, 0.6171], ["O", 0.1014, 0.4526, 0.4318], ["N", 0.3786, 0.4205, 0.5269], ["N", 0.4868, 0.9217, 0.0449], ["O", 0.1692, 0.8655, 0.2492], ["O", 0.9425, 0.0618, 0.7033], ["Hf", 0.0742, 0.2569, 0.3382], ["N", 0.0197, 0.6926, 0.9261], ["Hf", 0.1528, 0.3352, 0.5834], ["Hf", 0.583, 0.2793, 0.9189], ["Hf", 0.6568, 0.3084, 0.3117], ["O", 0.3761, 0.7144, 0.1779], ["O", 0.679, 0.5072, 0.2944], ["Hf", 0.8173, 0.9038, 0.64], ["Hf", 0.7345, 0.4905, 0.1039], ["O", 0.0863, 0.3947, 0.1933], ["O", 0.7765, 0.657, 0.0954], ["O", 0.7697, 0.7305, 0.6333], ["O", 0.7447, 0.2168, 0.9719], ["O", 0.85, 0.4965, 0.7755], ["O", 0.9202, 0.2982, 0.7558], ["O", 0.975, 0.873, 0.561], ["O", 0.0795, 0.9759, 0.0303], ["O", 0.8528, 0.902, 0.3331], ["B", 0.0788, 0.7676, 0.8591], ["B", 0.3903, 0.0116, 0.2707], ["O", 0.6906, 0.1515, 0.2157], ["N", 0.4955, 0.8122, 0.8438], ["Hf", 0.2364, 0.7205, 0.2926], ["N", 0.1681, 0.1603, 0.6341], ["B", 0.2063, 0.1122, 0.7433], ["O", 0.322, 0.8133, 0.708], ["B", 0.8103, 0.9178, 0.8846], ["B", 0.4462, 0.7928, 0.725], ["Hf", 0.5155, 0.8413, 0.4712], ["B", 0.4081, 0.3198, 0.5785], ["N", 0.8836, 0.8543, 0.8064], ["O", 0.8815, 0.0885, 0.1645], ["O", 0.3195, 0.9134, 0.9044], ["O", 0.169, 0.1465, 0.1984], ["B", 0.6028, 0.5909, 0.3496], ["Hf", 0.806, 0.1682, 0.7991], ["O", 0.6494, 0.4571, 0.9453], ["Hf", 0.2258, 0.3027, 0.9202], ["Hf", 0.7155, 0.047, 0.0408], ["O", 0.7216, 0.8985, 0.1679]]}, "run_times": ["r²SCAN and HSE06 on the channel's crystal in our DFT code (4 atoms): 11 s on 16 vCPUs (Intel Xeon).", "melt, quench and vibrations of the glass with PET-MAD, 6 runs (116 atoms): 1,076 to 1,955 s each on 4 vCPUs (Intel Xeon).", "r²SCAN relaxation of the glass in our DFT code, 6 runs (116 atoms): 226 to 968 s each on 16 vCPUs (AMD EPYC, Intel Xeon).", "levels of the glass in our DFT code, once with HSE06 and twice with dielectric-dependent PBE0, 6 runs (116 atoms): 600 to 938 s each on 16 vCPUs (Intel Xeon).", "melt and quench of the insulator on the channel with PET-MAD, 10 runs (297 atoms): 911 to 1,652 s each on 16 vCPUs (Intel Xeon).", "r²SCAN relaxation of the stack in our DFT code, 10 runs (387 atoms): 538 to 1,316 s each on 16 vCPUs (AMD EPYC, Intel Xeon)."]}